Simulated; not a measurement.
{"formula": "CeVO4", "space_group": "I4_1/amd", "property": "relaxed structure and ground state", "method": {"name": "BEEF-vdW", "program": "VASP 6.6.1", "in_general": "The crystal is relaxed with density functional theory in VASP, a plane-wave PAW code, using BEEF-vdW, a nonlocal van der Waals functional that was trained on molecules, solids and surfaces, with spin. DFT starts from a learned potential's guess (PET-MAD or PET-OMat) where that lies near the starting structure, and from the starting structure too where the guess goes far. A few collinear magnetic orders are tried wherever a moment survives, and the relaxation keeps the starting symmetry unless such an order lowers it. All this is at 0 K, for perfectly ordered crystals, without zero-point energy, spin–orbit coupling or a Hubbard U. VASP gives the energies, forces and stresses, and our own optimiser moves the atoms and the cell, with the stress corrected for the finite cutoff."}, "notes": ["Ce's 4f electrons are in the valence. Functionals often place such levels poorly, and we haven't tested BEEF-vdW on them."], "caution": "Some of these results are doubtful; see the notes after them.", "values": {"volume_Å3_per_atom": 15.25, "density_g_per_cm3": 4.63, "formation_energy_eV_per_atom": -3.037, "band_gap_eV": 0.13, "least_direct_gap_eV": 0.13, "magnetic_order": "antiferromagnetic", "net_spin_moment_μB_per_formula_unit": 0.0, "largest_atomic_spin_moment_μB": 0.92}, "structure": {"origin_choice": 2, "cell": {"a": 7.47, "c": 6.558}, "sites": [["Ce", "4a", 0, 0.75, 0.125], ["V", "4b", 0, 0.25, 0.375], ["O", "16h", 0, 0.0719, 0.2067]], "relaxed_in": "BEEF-vdW", "starting_structure": "a measured one from the Crystallography Open Database", "before_relaxation": {"space_group": "I4_1/amd", "origin_choice": 2, "cell": {"a": 7.383, "c": 6.485}, "sites": [["Ce", "4a", 0, 0.75, 0.125], ["V", "4b", 0, 0.25, 0.375], ["O", "16h", 0, 0.0717, 0.2066]]}}, "measured": ["Measured at an unlisted temperature: a = 7.383 Å and c = 6.485 Å (Zeitschrift für Naturforschung B 45, 598, 1990; COD 7223689). The relaxed volume is 3.5% larger. In the measured cell, the relaxed fractional coordinates put every atom within 0.01 Å of its measured place."], "notes_on_the_results": {"notes": ["Relaxed CeVO₄: space group I4_1/amd, 12 atoms in the primitive cell, 15.25 Å³ per atom, 4.63 g/cm³", "Neighbours: Ce has 8 O (4 at 2.46 and 4 at 2.55 Å) [distorted CeO₈ triangular dodecahedron]. V has 4 O at 1.73 Å [VO₄ tetrahedron, angles 101 to 114°]. O has 1 V at 1.73 Å and 2 Ce at 2.46 and 2.55 Å. The shortest Ce–V distance is 3.28 Å.", "Formation energy: −3.037 eV per atom, from fcc Ce (space group Fm-3m), bcc V (space group Im-3m) and O₂ molecules.", "Magnetism: undecided, since the states that were compared may fill their orbitals differently. The results here are for the one that ends lowest, which is antiferromagnetic, with no net moment. Spins are opposed in half of the Ce–Ce pairs at 4.08 Å. The spins form alternating (100) layers, 3.7 Å apart. The moments within atomic spheres, whose radii are about 0.4 of each atom's shortest bond and so grow with it, are Ce ±0.92, V ±0.03 μB.", "This is the lowest state found from nine collinear starts. On the structure relaxed from parallel spins, rougher runs with fewer k-points give the states these energies in meV per Ce, by the share of Ce–Ce pairs that are opposed: parallel with another filling of the orbitals, −90; this order (half at 4.08 Å), −59; parallel, 0; 3/4 at 4.08 Å, +18.6; all at 4.08 Å, +42. With each relaxed and with the full k-points, this state lies 31 meV per Ce below parallel spins. The list leaves out further states, from +30 up.", "In our runs on such 4f spins, the parallel order and the best opposed one mostly lie within a few meV, so a difference this large probably comes from another filling of the 4f orbitals. It isn't counted as a coupling of the spins, and the order is in doubt.", "Band gap (BEEF-vdW): 0.13 eV, direct. That is in the zone of the magnetic cell, which is twice as large as the crystal's primitive cell and folds its bands."], "on_the_method": {"caveats": ["In our runs on such 4f spins, the parallel order and the best opposed one mostly lie within a few meV, so a difference this large probably comes from another filling of the 4f orbitals. It isn't counted as a coupling of the spins, and the order is in doubt."]}}, "run_times": {"this_calculation": ["VASP, BEEF-vdW single point, 10 runs (12 atoms): from 68 s (72 k-points, light settings) to 34 min (256 k-points, spin-polarised) on 16 vCPUs, summing to 1.7 h.", "VASP, BEEF-vdW single point, 5 runs (24 atoms, spin-polarised): from 18 min (64 k-points, light settings) to 81 min (36 k-points, light settings) on 32 vCPUs, summing to 3.5 h.", "The learned potential PET-OMat, finite-difference Hessian to precondition DFT's relaxation, 7 runs: from 8 s (12 atoms) to 11 s (24 atoms) on 4 vCPUs, summing to 67 s.", "VASP, BEEF-vdW relaxation, 5 runs (12 atoms, spin-polarised): from 8.4 min to 47 min (both of those: 256 k-points, 3 steps) on 16 vCPUs, summing to 2.1 h.", "VASP, BEEF-vdW relaxation, 2 runs (24 atoms, spin-polarised): 94 min (48 k-points, 4 steps) and 3.0 h (128 k-points, 5 steps) on 32 vCPUs.", "VASP, BEEF-vdW single point with band energies (24 atoms, 128 k-points, bands at 108 k-points, spin-polarised): 92 min on 32 vCPUs (Intel Xeon).", "Together these used 370 vCPU-hours."]}}